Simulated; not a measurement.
{"material": "amorphous Si₇₁Li₂₉ oxide", "family": "silicate glasses and oxynitrides", "design": {"base": "Si", "second": "Li", "second_percent": 29, "third": null, "third_percent": 0, "fourth": null, "fourth_percent": 0, "nitrogen": 0}, "nominal_atomic_percent": {"Li": 11.31, "O": 61.01, "Si": 27.68}, "method": "One cell of this glass, which learned potentials quenched from the melt and DFT then relaxed. One cell's values scatter about the glass's. Springs kept the hot anions from pairing. So fast a quench leaves more disorder than a real glass has, and the composition may really crystallise or unmix. VASP then calculated the cells in r²SCAN+rVV10 at one k-point, without spin. A cell counts as relaxed if no force is over 0.15 eV/Å. A learned potential proposes how the ions follow a strain or a field, and directions in which it slides are pinned. That can leave one cell's modulus a fifth too high. The moduli are Voigt's averages, an upper bound. Neighbours are counted within 1.32 times the cation's usual distance to its three nearest anions, and their means are over the cations. The mean bond length averages each kind of bond's median. The formation energy is from the elements' crystals and molecules, whose runs had their own cutoff and k-meshes, with no correction. The electrons' responses are plain r²SCAN's. The spectrum is of independent electrons on a finer mesh, with the empty bands raised by HSE06's shift. Tauc's line is fitted where α is 30,000 to 200,000 per cm, and no gap is given where it ends well below the cells' lowest transitions. The index is at 633 nm, from ε∞ in a finite field, with that spectrum's dispersion.", "check_against_measurements": {"summary": "Against measurements on dense films and bulk glasses of oxides and oxynitrides, this method's mean error, and its root-mean-square error in a change, were: density 1% low and 5% (45 cases); Young's modulus 18% low and 21% (29 cases); index 1% high and 3% (34 cases); dielectric constant κ 3% low and 37% (76 cases); Tauc gap 13% low and 23% (31 cases, and 1 with no value). Over amorphous materials of all sorts, they were 1% high and 2% for 50 bond lengths, and 1% high and 13% for 53 coordination numbers. No formation energy or thermal conductivity was compared.", "properties": {"density": {"bar": "met", "least_change_taken_as_resolved": "12%"}, "Young's modulus": {"bar": "missed, with an error in a change of 21% (23% among films), against a bar of 11% and 64% for predicting no change", "least_change_taken_as_resolved": "26%"}, "refractive index": {"bar": "missed, with an error in a change of 4.1% among films, against a bar of 3.5% and 19% for predicting no change", "least_change_taken_as_resolved": "7%"}, "dielectric constant κ": {"bar": "missed, with an error in a change of 37% (45% among films), against a bar of 15% and 90% for predicting no change", "least_change_taken_as_resolved": "57%"}, "Tauc gap": {"bar": "missed, with an error in a change of 23%, against a bar of 9% and 39% for predicting no change", "least_change_taken_as_resolved": "26%"}, "mean bond length": {"bar": "missed, with an error in a change of 2.7% among films, against a bar of 2% and 22% for predicting no change", "least_change_taken_as_resolved": "4%"}, "mean coordination number": {"bar": "missed, with an error in a change of 13% (15% among films), against a bar of 10% and 69% for predicting no change", "least_change_taken_as_resolved": "17%"}}}, "atoms_in_the_cell": {"Li": 12, "O": 62, "Si": 28}, "density_g_per_cm3": 2.359, "youngs_modulus_gpa": 75.171, "mean_coordination": 3.95, "mean_bond_length_angstrom": 1.732, "formation_energy_ev_per_atom": -2.87, "bulk_modulus_gpa": 45.11, "shear_modulus_gpa": 30.751, "failures": [], "structure_from_the_learned_potential": {"cubic_cell_side_angstrom": 10.961, "positions_angstrom": {"Li": [[10.313, 2.99, 4.26], [0.844, 5.616, 2.46], [4.042, 10.798, 3.197], [6.414, 10.496, 5.504], [3.927, 0.116, 5.739], [9.515, 7.261, 3.939], [4.516, 0.987, 0.515], [8.046, 7.422, 9.712], [9.663, 10.257, 4.817], [6.222, 2.35, 6.982], [1.052, 7.981, 3.237], [1.731, 0.988, 3.677]], "O": [[6.387, 7.753, 0.713], [6.301, 5.748, 7.43], [2.546, 8.588, 9.042], [0.914, 10.619, 8.494], [7.14, 9.673, 2.663], [5.704, 0.409, 7.054], [8.189, 7.372, 2.458], [2.296, 10.672, 2.443], [8.112, 9.895, 5.846], [10.147, 4.375, 5.851], [10.098, 9.104, 7.323], [9.652, 1.106, 8.155], [3.362, 3.289, 6.674], [3.562, 4.361, 4.232], [0.087, 3.955, 2.828], [7.906, 7.773, 7.596], [10.131, 1.075, 4.031], [2.306, 6.504, 2.993], [5.579, 2.712, 0.284], [9.505, 0.01, 10.539], [5.519, 3.0, 5.311], [2.727, 2.967, 9.215], [1.536, 5.5, 5.26], [3.322, 1.619, 4.595], [7.991, 10.104, 8.588], [6.561, 5.863, 9.805], [0.878, 9.87, 0.276], [5.57, 7.618, 3.201], [1.133, 1.966, 7.278], [4.571, 9.615, 4.689], [8.148, 1.07, 2.054], [6.129, 7.813, 5.724], [1.661, 3.264, 0.748], [5.387, 0.458, 1.939], [3.818, 6.929, 5.063], [10.239, 3.972, 0.242], [1.602, 8.876, 6.623], [8.053, 3.43, 4.581], [4.277, 7.135, 10.366], [8.462, 4.465, 9.298], [10.025, 10.248, 2.108], [5.367, 5.259, 1.075], [6.733, 1.064, 4.107], [7.726, 4.018, 0.9], [3.487, 9.505, 0.353], [5.023, 9.428, 9.12], [5.974, 3.411, 8.752], [3.334, 10.674, 7.618], [7.52, 1.515, 9.731], [10.906, 6.723, 6.893], [10.662, 7.025, 2.233], [2.646, 0.939, 0.083], [10.706, 8.425, 4.793], [0.511, 1.861, 9.809], [7.753, 3.825, 7.109], [8.956, 6.212, 0.178], [4.959, 1.021, 9.471], [6.084, 3.343, 2.796], [1.186, 4.516, 7.653], [9.485, 8.522, 0.286], [10.663, 1.704, 1.518], [8.105, 5.994, 5.562]], "Si": [[6.177, 3.868, 1.287], [5.623, 6.465, 0.002], [10.253, 9.925, 0.539], [2.135, 3.201, 7.701], [6.799, 0.311, 2.595], [0.29, 1.132, 8.389], [8.488, 9.297, 7.244], [2.843, 5.844, 4.31], [6.051, 2.178, 9.786], [8.835, 4.623, 10.856], [0.108, 8.256, 6.33], [9.408, 7.258, 1.334], [2.266, 10.47, 0.884], [3.858, 8.645, 9.991], [4.913, 8.055, 4.653], [6.757, 8.149, 2.268], [8.645, 0.455, 9.264], [7.063, 6.839, 6.547], [7.014, 4.691, 8.496], [3.846, 3.033, 5.12], [8.5, 4.414, 5.828], [6.635, 2.701, 4.165], [2.079, 9.666, 7.94], [1.923, 2.282, 10.463], [0.474, 5.283, 6.418], [9.717, 0.845, 2.517], [0.148, 3.262, 1.419], [4.855, 10.832, 8.276]]}}, "structure_relaxed_by_dft": {"cubic_cell_side_angstrom": 10.943, "positions_angstrom": {"Li": [[10.297, 2.998, 4.268], [0.872, 5.624, 2.412], [4.018, 10.833, 3.212], [6.392, 10.479, 5.49], [3.917, 0.138, 5.735], [9.511, 7.22, 3.938], [4.5, 0.961, 0.502], [8.039, 7.46, 9.709], [9.647, 10.215, 4.783], [6.23, 2.342, 6.985], [1.06, 7.997, 3.21], [1.691, 1.001, 3.667]], "O": [[6.379, 7.742, 0.703], [6.275, 5.727, 7.415], [2.532, 8.573, 9.029], [0.902, 10.61, 8.485], [7.141, 9.655, 2.639], [5.705, 0.411, 7.051], [8.167, 7.34, 2.464], [2.272, 10.643, 2.445], [8.09, 9.858, 5.822], [10.137, 4.373, 5.841], [10.077, 9.096, 7.315], [9.622, 1.118, 8.133], [3.358, 3.281, 6.653], [3.574, 4.373, 4.221], [0.117, 3.957, 2.834], [7.889, 7.752, 7.593], [10.127, 1.07, 4.035], [2.326, 6.519, 2.973], [5.554, 2.707, 0.289], [9.489, 0.016, 10.519], [5.518, 2.994, 5.31], [2.738, 2.95, 9.197], [1.53, 5.487, 5.233], [3.322, 1.628, 4.56], [7.967, 10.088, 8.572], [6.554, 5.842, 9.787], [0.869, 9.824, 0.273], [5.555, 7.612, 3.203], [1.127, 1.971, 7.258], [4.565, 9.621, 4.686], [8.139, 1.077, 2.053], [6.107, 7.805, 5.725], [1.686, 3.25, 0.757], [5.375, 0.462, 1.943], [3.795, 6.938, 5.071], [10.242, 3.967, 0.25], [1.599, 8.875, 6.606], [8.055, 3.417, 4.571], [4.263, 7.103, 10.345], [8.448, 4.433, 9.285], [10.006, 10.229, 2.107], [5.369, 5.251, 1.087], [6.73, 1.05, 4.109], [7.722, 3.989, 0.902], [3.484, 9.473, 0.359], [5.02, 9.393, 9.102], [5.951, 3.401, 8.734], [3.329, 10.661, 7.613], [7.499, 1.514, 9.728], [10.889, 6.719, 6.88], [10.647, 7.022, 2.228], [2.627, 0.911, 0.07], [10.689, 8.421, 4.777], [0.503, 1.875, 9.792], [7.742, 3.816, 7.098], [8.933, 6.19, 0.183], [4.942, 1.006, 9.469], [6.078, 3.328, 2.798], [1.197, 4.52, 7.647], [9.436, 8.507, 0.287], [10.662, 1.7, 1.524], [8.087, 5.986, 5.549]], "Si": [[6.169, 3.853, 1.29], [5.614, 6.447, 0.001], [10.226, 9.901, 0.534], [2.139, 3.199, 7.689], [6.79, 0.309, 2.592], [0.279, 1.144, 8.372], [8.466, 9.276, 7.23], [2.841, 5.85, 4.297], [6.028, 2.173, 9.773], [8.83, 4.601, 10.839], [0.108, 8.252, 6.318], [9.383, 7.238, 1.332], [2.254, 10.431, 0.883], [3.849, 8.616, 9.973], [4.896, 8.057, 4.653], [6.742, 8.13, 2.263], [8.622, 0.459, 9.246], [7.04, 6.825, 6.542], [6.998, 4.678, 8.484], [3.849, 3.039, 5.102], [8.491, 4.407, 5.818], [6.633, 2.688, 4.165], [2.069, 9.658, 7.931], [1.926, 2.271, 10.444], [0.482, 5.28, 6.407], [9.706, 0.845, 2.517], [0.173, 3.257, 1.424], [4.851, 10.806, 8.269]]}}, "run_times": ["melt and quench on the learned potential PET-MAD-S 1.6 (with VASP's single points, to correct its pressure), 6 runs (96 to 102 atoms): 6,478 to 9,008 s each on 4 vCPUs (AMD EPYC).", "r²SCAN+rVV10 relaxation in VASP, 6 runs (96 to 102 atoms): 179 to 558 s each on 16 vCPUs (AMD EPYC, Intel Xeon).", "r²SCAN response to a field in VASP, 4 runs (96 to 102 atoms): 753 to 1,499 s each on 16 vCPUs (AMD EPYC, Intel Xeon).", "r²SCAN+rVV10 force constants in VASP, 4 runs (96 to 102 atoms): 387 to 514 s each on 16 vCPUs (AMD EPYC, Intel Xeon).", "r²SCAN+rVV10 elastic constants in VASP, 6 runs (96 to 102 atoms): 583 to 1,127 s each on 16 vCPUs (AMD EPYC, Intel Xeon).", "HSE06 levels in VASP, 4 runs (96 to 102 atoms): 134 to 450 s each on 16 vCPUs (AMD EPYC, Intel Xeon).", "r²SCAN optical spectrum in VASP, 4 runs (96 to 102 atoms): 313 to 894 s each on 16 vCPUs (AMD EPYC, Intel Xeon).", "r²SCAN response to a field in VASP (again, by damped steps, as the Born charges had missed their sum rule) (102 atoms): 2,359 s on 16 vCPUs (AMD EPYC)."]}